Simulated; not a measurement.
{"formula": "Ni8Rh2Ge", "space_group": "C2/m", "property": "magnetocrystalline anisotropy and orbital moments", "method": {"name": "r²SCAN with spin–orbit coupling, in the projected form, by second variation, summed by tetrahedra, without the spins' canting", "program": "dft", "known_error": "On 20 ferromagnetic metals in our tests, given their measured structures and orders, it had the measured easy direction for 16 and the anisotropy constant within a factor of two for 10, but another order can reverse its sign. r²SCAN has no unique form for spins that can tilt. On 60 random magnets with small cells, in the DFT code but with smearing, older PAW data and coarser k-meshes, the spin–orbit part in its multicollinear form, which we trust less, differed from the projected form's by a median of 21%, and had the other sign for 6."}, "notes": ["The anisotropy is for 0 K, and includes the dipolar energy. We haven't tested the orbital moments against measurements.", "An element's sites are numbered as they come in the structure.", "The remaining notes are on the crystal's structure and ground state.", "r²SCAN can give a metal moments that are too large, or that the real one lacks, and can choose the wrong order."], "caution": "Some of these results are doubtful; see the notes after them.", "structure": {"cell": {"a": 12.871, "b": 3.573, "c": 5.676, "beta": 105.8}, "sites": [["Ni", "4i", 0.0878, 0, 0.4496], ["Ni", "4i", 0.1799, 0, 0.9131], ["Ni", "4i", 0.3667, 0, 0.8225], ["Ni", "4i", 0.4554, 0, 0.2756], ["Rh", "4i", 0.276, 0, 0.3584], ["Ge", "2a", 0, 0, 0]], "relaxed_in": "r²SCAN", "starting_structure": "a calculated one from the Alexandria database"}, "values": {"anisotropy_constant_MJ_per_m3": 0.041, "anisotropy_energy_meV_per_magnetic_atom": 0.0032, "easy_axis": "b", "hard_axis": "[0.16 0 1]", "direction_is_clear_of_the_k_point_error": false, "spin_magnetisation_T": 0.57, "orbital_moments_μB": {"spins along b": {"Ni1": 0.042, "Ni2": 0.045, "Ni3": 0.028, "Ni4": 0.037, "Rh": 0.047}, "spins along [1 0 −0.21]": {"Ni1": 0.051, "Ni2": 0.044, "Ni3": 0.028, "Ni4": 0.04, "Rh": 0.054}}}, "ground_state": {"method": "r²SCAN", "program": "dft", "energy_above_hull_meV_per_atom": 74, "magnetic_order": "ferromagnetic"}, "notes_on_the_results": {"notes": ["Spin–orbit coupling is added to the collinear state by second variation. In r²SCAN the spin moments within atomic spheres are Ni1 0.76, Ni2 0.72, Ni3 0.54, Ni4 0.60, Rh 0.69 μB. The magnetic atoms are taken to be those of Ni1, Ni2, Ni3, Ni4 and Rh.", "The easiest direction comes out as b. Spins along [1 0 −0.21] cost 0.0032 meV per magnetic atom more, and along [0.16 0 1], the hardest, 0.0291. The barrier between the first two is K = 0.041 MJ/m³, to within about 0.103 from the k-points and how they are summed. K is too near its error, so which direction is easier isn't settled.", "In meV per magnetic atom, the energy along [1 0 −0.21] less that along b is made of −0.0131 from spin–orbit coupling in second variation with smearing, +0.0161 from removing the smearing and +0.0002 from the dipolar fields between the atoms (without a sample's shape). Half the change in each element's spin–orbit energy is Ni +0.0307, Rh −0.0397, Ge −0.0013. That splits what two elements cause together equally between them, and would add up to the first part if second order were exact. The shares leave out what removing the smearing adds, so they are at best a rough guide to which element causes the anisotropy.", "Orbital moments are means over a site's atoms, projected on orthogonalised (Löwdin) atomic orbitals, in second variation, and positive where parallel to the atom's spin.", "The anisotropy field 2|K|/M would be 0.184 T and the hardness 0.40, but no field, magnetic hardness or energy product is given as a value, since K's sign isn't settled.", "The elements' parts nearly cancel, so second variation may be far off a self-consistent result.", "The dipolar part is summed over the spin density of the run without spin–orbit coupling. It leaves out each atom's field on itself, taking an atom to be all the points that lie nearest to it.", "In its projected form, r²SCAN sees the spin density only along the direction that is being tested, so a tilt of the spins away from that direction has no exchange field. Symmetry lets the spins cant when they lie along some of these directions. The projected form leaves out the energy of that canting, which can exceed the whole anisotropy, and reverse its sign.", "The finest k-mesh has 9,072 points. The directions' energies are summed on it by tetrahedra, which have no smearing but converge more slowly with the k-mesh. The density, the spin and orbital moments and the elements' shares have a Gaussian smearing of 0.1 eV. The PAW data and the cutoff, of 528 eV, are the defaults of the DFT code.", "The remaining notes are on the crystal's structure and ground state.", "The ground state leaves out spin–orbit coupling, which is strong on Rh, and can change or remove the moments, and with them the order and any gap."]}, "run_times": {"this_property": ["r²SCAN single point (11 atoms, 336 k-points, spin-polarised): 41 s on 8 vCPUs (Intel Xeon).", "NumPy and SciPy, dipolar sum over the spin density: 6 s on 8 vCPUs (Intel Xeon).", "r²SCAN single point with force-theorem magnetic anisotropy, continued from the converged state, 2 runs (11 atoms, 336 k-points, spin-polarised): 7.3 min (2,688-point k-mesh for the non-self-consistent bands) and 18 min (9,072-point k-mesh for the non-self-consistent bands) on 8 vCPUs (Intel Xeon).", "Together these used 3.4 vCPU-hours."]}}